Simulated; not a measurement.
{"formula": "BrF4·2HF", "space_group": "Pc", "property": "effective masses", "method": {"name": "r²SCAN+rVV10 without spin–orbit coupling or phonons, as the bare bands' conductivity masses, averaged over each edge's carriers at 300 K", "program": "The DFT code and BoltzTraP2 26.3.1"}, "notes": ["A carrier's mass is the harmonic mean over directions.", "The distance to the next band is the least at one k-point, among the states within 0.1 eV of the edge.", "The moments are held in their order, which a real crystal may have lost at 300 K. Another order, even of nearly the same energy, can halve or double a heavy mass.", "Values are capped at 50 mₑ. A heavier mass is only rough, and the interpolation's noise can make it far too light.", "The remaining notes are on the crystal's structure and ground state.", "r²SCAN+rVV10 can choose the wrong magnetic order, or give one to a crystal that really has none."], "caution": "Some of these results are doubtful; see the notes after them.", "values": {"electron_mass_mₑ": 20, "electron_masses_by_direction_mₑ": {"along a": 7.2, "normal to the ab plane": "over 50", "along b": "over 50"}, "electron_density_of_states_mass_mₑ": 15, "effective_density_of_conduction_states_at_300_K_per_cm3": 1.4e+21, "distance_to_the_next_conduction_band_of_its_spin_eV": 0.0, "hole_mass_mₑ": 20, "hole_masses_by_direction_mₑ": {"along a": 6.8, "normal to the ab plane": "over 50", "along b": "over 50"}, "hole_density_of_states_mass_mₑ": 18, "effective_density_of_valence_states_at_300_K_per_cm3": 1.9e+21, "distance_to_the_next_valence_band_of_its_spin_eV": 0.0}, "structure": {"cell": {"a": 4.225, "b": 4.133, "c": 12.975, "beta": 98.52}, "sites": [["H", "2a", 0, 0.1216, 0], ["H", "2a", 0.0739, 0.3757, 0.5038], ["Br", "2a", 0.496, 0.2931, 0.2439], ["F", "2a", 0.1963, 0.4249, 0.0148], ["F", "2a", 0.2607, 0.1312, 0.3383], ["F", "2a", 0.3911, 0.066, 0.6635], ["F", "2a", 0.6855, 0.4248, 0.8414], ["F", "2a", 0.8189, 0.3732, 0.168], ["F", "2a", 0.879, 0.0777, 0.4908]], "relaxed_in": "r²SCAN+rVV10", "starting_structure": "a calculated one from the Alexandria database"}, "ground_state": {"method": "r²SCAN+rVV10", "program": "dft", "energy_above_hull_meV_per_atom": 69, "magnetic_order": "antiferromagnetic"}, "notes_on_the_results": {"notes": ["Electrons: 7.20 mₑ along a, 150 normal to the ab plane and 660 along b, with a harmonic mean of 20.4. Their density-of-states mass, with all bands and valleys, is 14.9 mₑ. At the edge's own wavevector, the next band of its spin lies 0.02 eV higher. Among the states within 0.1 eV of the edge, that vertical distance falls to zero.", "Holes: 6.77 mₑ along a, 770 normal to the ab plane and 8100 along b, with a harmonic mean of 20.1. Their density-of-states mass, with all bands and valleys, is 17.9 mₑ. At the edge's own wavevector, the next band of its spin lies 0.01 eV lower. Among the states within 0.1 eV of the edge, that vertical distance falls to zero.", "The gap of these bands, 1.29 eV, is well under HSE06's, 2.55, so their edges may be other states than the real ones, or have other shapes.", "The magnetic cell is twice as large as the crystal's primitive cell. That folds the bands, so the next band can be the same one, brought from another wavevector.", "The remaining notes are on the crystal's structure and ground state.", "The crystal's relaxation began in space group P2_1/c with 18 atoms in the primitive cell, and didn't keep that symmetry.", "Against the structure on which the magnetic orders were first compared, the lowest one's relaxation shifts atoms by up to 0.25 Å.", "Where a spin is spread over several atoms, as here, the gap in r²SCAN+rVV10 was typically about half of HSE06's in our tests."], "on_the_method": {"known_error": "We have no test on magnets or on crystals of molecules or on bands as narrow as its electrons' and holes', whose masses depend strongly on the functional, and whose real carriers often hop as small polarons."}}, "run_times": {"this_property": ["r²SCAN+rVV10 single point with band energies, 4 runs (36 atoms, 84 k-points, spin-polarised): from 42 s (bands at 40 k-points) to 5.8 min (bands at 320 k-points) on 16 vCPUs (Intel Xeon), summing to 12 min.", "BoltzTraP2, band interpolation and Boltzmann transport (36 atoms, 8 bands, 48 irreducible k-points): 3 s on 4 vCPUs (AMD EPYC).", "Together these used 3.1 vCPU-hours."]}}